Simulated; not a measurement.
{"material": "amorphous Lu₀.₅Sr₀.₅O₀.₉₁N₀.₂₃ on 4H-SiC", "family": "amorphous insulators on GaN and silicon carbide", "design": {"channel": "4H-SiC", "host": "Lu", "guest": "Sr", "share": 0.5, "nitrogen": 0.2}, "what": "one periodic stack of amorphous Lu₀.₅Sr₀.₅O₀.₉₁N₀.₂₃ and 4H-SiC(0001), with two interfaces", "formula": "Lu22Sr22C120H24N12O49Si120", "method": "Quenched from the melt with the learned potential PET-MAD, and partly relaxed in r²SCAN with the channel's inner planes held. The barriers use this stack's line-up, HSE06 edges for the channel, and dielectric-dependent PBE0 edges for the vibrating glass. The channel is two mirrored halves, whose backs are capped with hydrogen and face each other across a gap.", "check_against_measurements": {"summary": "Barriers for holes were compared with 18 photoemission values from three groups, mostly of simple oxides on GaN. A change of insulator within one group's values was 0.63 eV off, against 1.03 eV for predicting no change, but among the metal oxides alone it was hardly better than predicting no change. Barriers for electrons failed the same check (1.6 eV off, no better than no change), and oxynitrides, the interface's own dipole and the other properties are unchecked.", "properties": {"barrier for holes": {"bar": "missed, with an error in a change of 0.63 eV, where 0.5 was allowed and predicting no change gives 1.03", "least_change_taken_as_resolved": "0.65 eV"}}, "failed": {"barrier for electrons": "an error in a change of 1.63 eV, against a bar of 0.50 and 1.60 for predicting no change"}}, "known_limit": "Against 12 measured cases on GaN and SiC, ten of this method's conduction edges were within about 0.8 eV, as often high as low. MgO's was about 3 eV too low, and that of an oxide of Al and Ti 1.5 eV too high. So a change in the barrier for electrons between insulators was no better than predicting none.", "caveats": ["By our own rule, a cell is partly crystallised if its cations' strongest Bragg peak is over half a perfect crystal's. Glassy ones have 0.15 to 0.4 of it, and some lie between.", "The hybrid's gaps of these glasses can miss those of real films by about 2 eV either way. Silica's is 9.9 eV against a measured 8.9 (Afanas'ev and Stesmans, 2000), and MgO's barriers on GaN are 2.3 eV for holes and 0.1 for electrons, against a measured 1.2 and 2.8 (Supardan and colleagues, 2019)."], "quench_ps": 13.8, "partly_crystallised": false, "strongest_bragg_peak_of_the_cations": 0.317, "barriers_ev": {"electrons": -0.278, "holes": 0.153}, "r2scan_gap_at_one_k_point_ev": 0.226, "largest_force_left_ev_angstrom": 0.059, "structure_from_learned_potential": {"lattice_angstrom": [[9.228, 5.328, 0.0], [-9.228, 5.328, 0.0], [0.0, 0.0, 48.349]], "sites_fractional": [["Si", 0.9949, 0.5007, 0.5683], ["Si", 0.1658, 0.8324, 0.5682], ["Si", 0.0295, 0.0155, 0.5672], ["Si", 0.1621, 0.3444, 0.5689], ["Si", 0.3372, 0.6682, 0.5556], ["Si", 0.3046, 0.1555, 0.5678], ["Si", 0.5, 0.5027, 0.5679], ["Si", 0.6739, 0.841, 0.5709], ["Si", 0.4873, 0.9887, 0.5684], ["Si", 0.6549, 0.3176, 0.5722], ["Si", 0.8296, 0.665, 0.5686], ["Si", 0.8404, 0.1704, 0.5652], ["C", 0.1662, 0.6662, 0.5541], ["C", 0.3272, 0.9996, 0.5543], ["C", 0.1663, 0.1826, 0.5508], ["C", 0.3344, 0.4996, 0.5532], ["C", 0.5058, 0.8351, 0.5531], ["C", 0.4917, 0.3275, 0.5575], ["C", 0.6666, 0.67, 0.5553], ["C", 0.843, 0.0018, 0.5556], ["C", 0.6628, 0.1591, 0.5552], ["C", 0.8254, 0.4953, 0.5561], ["C", 0.0004, 0.8325, 0.5552], ["C", 0.999, 0.3406, 0.5531], ["Si", 0.165, 0.6665, 0.514], ["Si", 0.3325, 0.0008, 0.5152], ["Si", 0.1663, 0.1694, 0.5136], ["Si", 0.3335, 0.4979, 0.5139], ["Si", 0.5032, 0.8352, 0.5139], ["Si", 0.4985, 0.3316, 0.5164], ["Si", 0.6671, 0.6677, 0.5157], ["Si", 0.8358, 0.9996, 0.5156], ["Si", 0.6656, 0.1659, 0.5158], ["Si", 0.8306, 0.4977, 0.5161], ["Si", 0.9998, 0.8336, 0.5154], ["Si", 0.9997, 0.3343, 0.5147], ["C", 0.1667, 0.5, 0.5018], ["C", 0.3333, 0.8333, 0.5018], ["C", 0.1667, 1.0, 0.5018], ["C", 0.3333, 0.3333, 0.5018], ["C", 0.5, 0.6667, 0.5018], ["C", 0.5, 0.1667, 0.5018], ["C", 0.6667, 0.5, 0.5018], ["C", 0.8333, 0.8333, 0.5018], ["C", 0.6667, 1.0, 0.5018], ["C", 0.8333, 0.3333, 0.5018], ["C", 0.0, 0.6667, 0.5018], ["C", 0.0, 0.1667, 0.5018], ["Si", 0.1667, 0.5, 0.4626], ["Si", 0.3333, 0.8333, 0.4626], ["Si", 0.1667, 1.0, 0.4626], ["Si", 0.3333, 0.3333, 0.4626], ["Si", 0.5, 0.6667, 0.4626], ["Si", 0.5, 0.1667, 0.4626], ["Si", 0.6667, 0.5, 0.4626], ["Si", 0.8333, 0.8333, 0.4626], ["Si", 0.6667, 1.0, 0.4626], ["Si", 0.8333, 0.3333, 0.4626], ["Si", 0.0, 0.6667, 0.4626], ["Si", 0.0, 0.1667, 0.4626], ["C", 0.1667, 0.6667, 0.4496], ["C", 0.3333, 0.0, 0.4496], ["C", 0.1667, 0.1667, 0.4496], ["C", 0.3333, 0.5, 0.4496], ["C", 0.5, 0.8333, 0.4496], ["C", 0.5, 0.3333, 0.4496], ["C", 0.6667, 0.6667, 0.4496], ["C", 0.8333, 0.0, 0.4496], ["C", 0.6667, 0.1667, 0.4496], ["C", 0.8333, 0.5, 0.4496], ["C", 0.0, 0.8333, 0.4496], ["C", 0.0, 0.3333, 0.4496], ["Si", 0.1667, 0.6667, 0.4106], ["Si", 0.3333, 0.0, 0.4106], ["Si", 0.1667, 0.1667, 0.4106], ["Si", 0.3333, 0.5, 0.4106], ["Si", 0.5, 0.8333, 0.4106], ["Si", 0.5, 0.3333, 0.4106], ["Si", 0.6667, 0.6667, 0.4106], ["Si", 0.8333, 0.0, 0.4106], ["Si", 0.6667, 0.1667, 0.4106], ["Si", 0.8333, 0.5, 0.4106], ["Si", 0.0, 0.8333, 0.4106], ["Si", 0.0, 0.3333, 0.4106], ["C", 1.0, 0.5, 0.3977], ["C", 0.1667, 0.8333, 0.3977], ["C", 0.0, 0.0, 0.3977], ["C", 0.1667, 0.3333, 0.3977], ["C", 0.3333, 0.6667, 0.3977], ["C", 0.3333, 0.1667, 0.3977], ["C", 0.5, 0.5, 0.3977], ["C", 0.6667, 0.8333, 0.3977], ["C", 0.5, 1.0, 0.3977], ["C", 0.6667, 0.3333, 0.3977], ["C", 0.8333, 0.6667, 0.3977], ["C", 0.8333, 0.1667, 0.3977], ["Si", 1.0, 0.5, 0.3585], ["Si", 0.1667, 0.8333, 0.3585], ["Si", 0.0, 0.0, 0.3585], ["Si", 0.1667, 0.3333, 0.3585], ["Si", 0.3333, 0.6667, 0.3585], ["Si", 0.3333, 0.1667, 0.3585], ["Si", 0.5, 0.5, 0.3585], ["Si", 0.6667, 0.8333, 0.3585], ["Si", 0.5, 1.0, 0.3585], ["Si", 0.6667, 0.3333, 0.3585], ["Si", 0.8333, 0.6667, 0.3585], ["Si", 0.8333, 0.1667, 0.3585], ["C", 0.1667, 0.6667, 0.3454], ["C", 0.3333, 0.0, 0.3454], ["C", 0.1667, 0.1667, 0.3454], ["C", 0.3333, 0.5, 0.3454], ["C", 0.5, 0.8333, 0.3454], ["C", 0.5, 0.3333, 0.3454], ["C", 0.6667, 0.6667, 0.3454], ["C", 0.8333, 0.0, 0.3454], ["C", 0.6667, 0.1667, 0.3454], ["C", 0.8333, 0.5, 0.3454], ["C", 0.0, 0.8333, 0.3454], ["C", 0.0, 0.3333, 0.3454], ["H", 0.1667, 0.6667, 0.3233], ["H", 0.3333, 0.0, 0.3233], ["H", 0.1667, 0.1667, 0.3233], ["H", 0.3333, 0.5, 0.3233], ["H", 0.5, 0.8333, 0.3233], ["H", 0.5, 0.3333, 0.3233], ["H", 0.6667, 0.6667, 0.3233], ["H", 0.8333, 0.0, 0.3233], ["H", 0.6667, 0.1667, 0.3233], ["H", 0.8333, 0.5, 0.3233], ["H", 0.0, 0.8333, 0.3233], ["H", 0.0, 0.3333, 0.3233], ["Si", 0.0007, 0.5034, 0.0015], ["Si", 0.166, 0.8356, 0.9988], ["Si", 0.002, 0.0032, 0.9963], ["Si", 0.1666, 0.3326, 0.0017], ["Si", 0.3342, 0.6712, 0.001], ["Si", 0.3339, 0.1679, 0.0001], ["Si", 0.5026, 0.5044, 0.9998], ["Si", 0.6669, 0.8371, 0.999], ["Si", 0.5009, 0.001, 0.0025], ["Si", 0.6656, 0.3332, 0.9995], ["Si", 0.8346, 0.6736, 0.9993], ["Si", 0.8363, 0.1704, 0.9983], ["C", 0.1675, 0.6704, 0.0134], ["C", 0.3327, 0.0009, 0.013], ["C", 0.1668, 0.1658, 0.0131], ["C", 0.3348, 0.5029, 0.0131], ["C", 0.5013, 0.835, 0.0138], ["C", 0.5007, 0.3359, 0.0127], ["C", 0.6671, 0.6705, 0.0128], ["C", 0.8352, 0.0031, 0.0115], ["C", 0.6696, 0.1692, 0.0128], ["C", 0.832, 0.5025, 0.0127], ["C", 0.0018, 0.8379, 0.0121], ["C", 0.0002, 0.3354, 0.0134], ["Si", 0.1666, 0.6675, 0.0522], ["Si", 0.3329, 0.9999, 0.0522], ["Si", 0.166, 0.1656, 0.0519], ["Si", 0.3338, 0.5005, 0.0522], ["Si", 0.5005, 0.8338, 0.0525], ["Si", 0.5002, 0.3341, 0.0519], ["Si", 0.6669, 0.6675, 0.0518], ["Si", 0.8342, 0.0006, 0.0511], ["Si", 0.6674, 0.167, 0.0521], ["Si", 0.8327, 0.5005, 0.0518], ["Si", 0.0003, 0.8346, 0.0514], ["Si", 0.9995, 0.3331, 0.0522], ["C", 0.1667, 0.5, 0.065], ["C", 0.3333, 0.8333, 0.065], ["C", 0.1667, 1.0, 0.065], ["C", 0.3333, 0.3333, 0.065], ["C", 0.5, 0.6667, 0.065], ["C", 0.5, 0.1667, 0.065], ["C", 0.6667, 0.5, 0.065], ["C", 0.8333, 0.8333, 0.065], ["C", 0.6667, 1.0, 0.065], ["C", 0.8333, 0.3333, 0.065], ["C", 0.0, 0.6667, 0.065], ["C", 0.0, 0.1667, 0.065], ["Si", 0.1667, 0.5, 0.1042], ["Si", 0.3333, 0.8333, 0.1042], ["Si", 0.1667, 1.0, 0.1042], ["Si", 0.3333, 0.3333, 0.1042], ["Si", 0.5, 0.6667, 0.1042], ["Si", 0.5, 0.1667, 0.1042], ["Si", 0.6667, 0.5, 0.1042], ["Si", 0.8333, 0.8333, 0.1042], ["Si", 0.6667, 1.0, 0.1042], ["Si", 0.8333, 0.3333, 0.1042], ["Si", 0.0, 0.6667, 0.1042], ["Si", 0.0, 0.1667, 0.1042], ["C", 0.1667, 0.6667, 0.1172], ["C", 0.3333, 0.0, 0.1172], ["C", 0.1667, 0.1667, 0.1172], ["C", 0.3333, 0.5, 0.1172], ["C", 0.5, 0.8333, 0.1172], ["C", 0.5, 0.3333, 0.1172], ["C", 0.6667, 0.6667, 0.1172], ["C", 0.8333, 0.0, 0.1172], ["C", 0.6667, 0.1667, 0.1172], ["C", 0.8333, 0.5, 0.1172], ["C", 0.0, 0.8333, 0.1172], ["C", 0.0, 0.3333, 0.1172], ["Si", 0.1667, 0.6667, 0.1562], ["Si", 0.3333, 0.0, 0.1562], ["Si", 0.1667, 0.1667, 0.1562], ["Si", 0.3333, 0.5, 0.1562], ["Si", 0.5, 0.8333, 0.1562], ["Si", 0.5, 0.3333, 0.1562], ["Si", 0.6667, 0.6667, 0.1562], ["Si", 0.8333, 0.0, 0.1562], ["Si", 0.6667, 0.1667, 0.1562], ["Si", 0.8333, 0.5, 0.1562], ["Si", 0.0, 0.8333, 0.1562], ["Si", 0.0, 0.3333, 0.1562], ["C", 1.0, 0.5, 0.1691], ["C", 0.1667, 0.8333, 0.1691], ["C", 0.0, 0.0, 0.1691], ["C", 0.1667, 0.3333, 0.1691], ["C", 0.3333, 0.6667, 0.1691], ["C", 0.3333, 0.1667, 0.1691], ["C", 0.5, 0.5, 0.1691], ["C", 0.6667, 0.8333, 0.1691], ["C", 0.5, 1.0, 0.1691], ["C", 0.6667, 0.3333, 0.1691], ["C", 0.8333, 0.6667, 0.1691], ["C", 0.8333, 0.1667, 0.1691], ["Si", 1.0, 0.5, 0.2083], ["Si", 0.1667, 0.8333, 0.2083], ["Si", 0.0, 0.0, 0.2083], ["Si", 0.1667, 0.3333, 0.2083], ["Si", 0.3333, 0.6667, 0.2083], ["Si", 0.3333, 0.1667, 0.2083], ["Si", 0.5, 0.5, 0.2083], ["Si", 0.6667, 0.8333, 0.2083], ["Si", 0.5, 1.0, 0.2083], ["Si", 0.6667, 0.3333, 0.2083], ["Si", 0.8333, 0.6667, 0.2083], ["Si", 0.8333, 0.1667, 0.2083], ["C", 0.1667, 0.6667, 0.2214], ["C", 0.3333, 0.0, 0.2214], ["C", 0.1667, 0.1667, 0.2214], ["C", 0.3333, 0.5, 0.2214], ["C", 0.5, 0.8333, 0.2214], ["C", 0.5, 0.3333, 0.2214], ["C", 0.6667, 0.6667, 0.2214], ["C", 0.8333, 0.0, 0.2214], ["C", 0.6667, 0.1667, 0.2214], ["C", 0.8333, 0.5, 0.2214], ["C", 0.0, 0.8333, 0.2214], ["C", 0.0, 0.3333, 0.2214], ["H", 0.1667, 0.6667, 0.2435], ["H", 0.3333, 0.0, 0.2435], ["H", 0.1667, 0.1667, 0.2435], ["H", 0.3333, 0.5, 0.2435], ["H", 0.5, 0.8333, 0.2435], ["H", 0.5, 0.3333, 0.2435], ["H", 0.6667, 0.6667, 0.2435], ["H", 0.8333, 0.0, 0.2435], ["H", 0.6667, 0.1667, 0.2435], ["H", 0.8333, 0.5, 0.2435], ["H", 0.0, 0.8333, 0.2435], ["H", 0.0, 0.3333, 0.2435], ["N", 0.3614, 0.875, 0.8331], ["O", 0.2672, 0.4922, 0.9234], ["Lu", 0.5657, 0.5149, 0.7581], ["Lu", 0.0313, 0.5182, 0.6924], ["O", 0.8029, 0.8686, 0.7354], ["Lu", 0.8071, 0.5087, 0.9422], ["O", 0.1642, 0.3239, 0.9681], ["O", 0.9955, 0.5252, 0.9165], ["N", 0.8865, 0.8023, 0.8241], ["O", 0.4726, 0.5947, 0.7294], ["O", 0.5999, 0.7873, 0.904], ["Sr", 0.0025, 0.7093, 0.6385], ["O", 0.158, 0.5128, 0.7765], ["N", 0.6368, 0.2794, 0.6072], ["Sr", 0.2842, 0.6819, 0.6171], ["O", 0.0038, 0.5097, 0.9677], ["O", 0.8629, 0.1803, 0.5989], ["O", 0.1576, 0.4764, 0.6608], ["O", 0.8478, 0.8028, 0.6572], ["O", 0.5246, 0.1863, 0.6687], ["Sr", 0.0908, 0.6876, 0.7553], ["Lu", 0.4924, 0.6724, 0.9386], ["O", 0.5105, 0.9155, 0.7732], ["Lu", 0.242, 0.4493, 0.7425], ["Lu", 0.8358, 0.3593, 0.887], ["Sr", 0.1238, 0.9653, 0.9197], ["N", 0.5501, 0.319, 0.7363], ["O", 0.5156, 0.8858, 0.7055], ["Lu", 0.8539, 0.8028, 0.7787], ["O", 0.2308, 0.2593, 0.7205], ["Lu", 0.0271, 0.357, 0.9406], ["O", 0.3378, 0.1675, 0.9664], ["O", 0.2272, 0.6227, 0.7178], ["O", 0.6615, 0.3254, 0.9658], ["O", 0.4959, 0.5156, 0.6018], ["Lu", 0.6644, 0.076, 0.6191], ["Lu", 0.4289, 0.2728, 0.6991], ["Sr", 0.3884, 0.6883, 0.8046], ["O", 0.9328, 0.458, 0.85], ["Sr", 0.1671, 0.3083, 0.8784], ["Sr", 0.7188, 0.6785, 0.8753], ["O", 0.6137, 0.7076, 0.7804], ["Lu", 0.7564, 0.3636, 0.7538], ["Lu", 0.8938, 0.985, 0.8453], ["O", 0.822, 0.6633, 0.6029], ["N", 0.5464, 0.4905, 0.6648], ["Lu", 0.9868, 0.3595, 0.6301], ["Sr", 0.9963, 0.3357, 0.8133], ["Lu", 0.1898, 0.6889, 0.9384], ["Sr", 0.4822, 0.0972, 0.9365], ["Sr", 0.7021, 0.1416, 0.6941], ["Sr", 0.5333, 0.9364, 0.8725], ["Sr", 0.3333, 0.024, 0.6287], ["Lu", 0.2988, 0.856, 0.6998], ["Lu", 0.5864, 0.8259, 0.7432], ["O", 0.9273, 0.9371, 0.8876], ["Sr", 0.8192, 0.9911, 0.928], ["N", 0.1621, 0.3741, 0.6033], ["Lu", 0.6577, 0.3755, 0.6464], ["O", 0.8937, 0.3626, 0.7216], ["O", 0.3514, 0.3735, 0.7724], ["Sr", 0.9337, 0.0196, 0.6282], ["O", 0.8459, 0.1844, 0.9646], ["O", 0.4022, 0.1454, 0.7977], ["O", 0.1612, 0.8115, 0.6014], ["O", 0.2507, 0.4978, 0.8419], ["N", 0.4589, 0.9424, 0.6019], ["Sr", 0.1797, 0.9563, 0.8187], ["O", 0.8315, 0.6788, 0.966], ["Lu", 0.52, 0.3077, 0.8822], ["O", 0.1017, 0.9451, 0.7667], ["O", 0.7219, 0.0313, 0.8362], ["O", 0.7485, 0.2764, 0.7932], ["N", 0.8084, 0.5818, 0.7665], ["O", 0.4993, 0.5078, 0.9654], ["O", 0.0415, 0.7264, 0.7051], ["O", 0.3409, 0.6849, 0.9671], ["O", 0.8248, 0.1496, 0.6529], ["O", 0.5599, 0.4382, 0.8472], ["Sr", 0.3167, 0.3359, 0.6294], ["O", 0.0932, 0.1632, 0.8345], ["Lu", 0.5542, 0.0563, 0.8062], ["Sr", 0.0509, 0.9933, 0.7176], ["N", 0.7037, 0.4731, 0.9034], ["O", 0.3037, 0.045, 0.7154], ["O", 0.0052, 0.0073, 0.963], ["O", 0.1713, 0.8359, 0.965], ["Sr", 0.7766, 0.663, 0.6991], ["Lu", 0.6685, 0.6765, 0.6281], ["Lu", 0.33, 0.3306, 0.9419], ["O", 0.6509, 0.8328, 0.9656], ["O", 0.2648, 0.8083, 0.6583], ["O", 0.2974, 0.851, 0.9101], ["N", 0.1692, 0.0798, 0.598], ["Lu", 0.3304, 0.1597, 0.7579], ["O", 0.9392, 0.243, 0.904], ["Sr", 0.7772, 0.5074, 0.8197], ["O", 0.8732, 0.4677, 0.66], ["Sr", 0.3434, 0.3434, 0.8205], ["Sr", 0.4049, 0.6285, 0.6831], ["Sr", 0.1795, 0.6571, 0.8628], ["N", 0.3192, 0.2174, 0.9053], ["N", 0.6801, 0.8606, 0.6068], ["O", 0.6137, 0.1752, 0.8908], ["O", 0.0027, 0.5194, 0.6021]]}, "structure_after_r2scan": {"lattice_angstrom": [[9.228, 5.328, 0.0], [-9.228, 5.328, 0.0], [0.0, 0.0, 48.349]], "sites_fractional": [["Si", 0.9953, 0.497, 0.5681], ["Si", 0.1678, 0.8309, 0.568], ["Si", 0.0311, 0.013, 0.5666], ["Si", 0.1598, 0.335, 0.5684], ["Si", 0.3363, 0.6675, 0.556], ["Si", 0.3073, 0.1533, 0.5668], ["Si", 0.4994, 0.5053, 0.5672], ["Si", 0.6758, 0.8364, 0.5705], ["Si", 0.4939, 0.9919, 0.5683], ["Si", 0.6493, 0.3204, 0.5718], ["Si", 0.8335, 0.6642, 0.5678], ["Si", 0.834, 0.1687, 0.566], ["C", 0.1653, 0.6641, 0.5536], ["C", 0.3307, 0.9979, 0.5542], ["C", 0.167, 0.1788, 0.5502], ["C", 0.3314, 0.4985, 0.5532], ["C", 0.5066, 0.8331, 0.5535], ["C", 0.4894, 0.33, 0.5565], ["C", 0.6691, 0.6686, 0.5548], ["C", 0.8428, 0.0021, 0.5562], ["C", 0.6618, 0.1622, 0.555], ["C", 0.8267, 0.4943, 0.5559], ["C", 0.002, 0.8314, 0.5547], ["C", 0.997, 0.3353, 0.5535], ["Si", 0.1649, 0.666, 0.514], ["Si", 0.3333, 0.0006, 0.5152], ["Si", 0.1663, 0.1689, 0.5132], ["Si", 0.3325, 0.4977, 0.5138], ["Si", 0.5032, 0.8345, 0.5141], ["Si", 0.4979, 0.3321, 0.5161], ["Si", 0.6676, 0.6674, 0.5155], ["Si", 0.8362, 0.9998, 0.5159], ["Si", 0.6654, 0.1667, 0.5158], ["Si", 0.8309, 0.4972, 0.5161], ["Si", 0.0002, 0.8333, 0.5153], ["Si", 0.9991, 0.3333, 0.5149], ["C", 0.1667, 0.5, 0.5018], ["C", 0.3333, 0.8333, 0.5018], ["C", 0.1667, 1.0, 0.5018], ["C", 0.3333, 0.3333, 0.5018], ["C", 0.5, 0.6667, 0.5018], ["C", 0.5, 0.1667, 0.5018], ["C", 0.6667, 0.5, 0.5018], ["C", 0.8333, 0.8333, 0.5018], ["C", 0.6667, 1.0, 0.5018], ["C", 0.8333, 0.3333, 0.5018], ["C", 0.0, 0.6667, 0.5018], ["C", 0.0, 0.1667, 0.5018], ["Si", 0.1667, 0.5, 0.4626], ["Si", 0.3333, 0.8333, 0.4626], ["Si", 0.1667, 1.0, 0.4626], ["Si", 0.3333, 0.3333, 0.4626], ["Si", 0.5, 0.6667, 0.4626], ["Si", 0.5, 0.1667, 0.4626], ["Si", 0.6667, 0.5, 0.4626], ["Si", 0.8333, 0.8333, 0.4626], ["Si", 0.6667, 1.0, 0.4626], ["Si", 0.8333, 0.3333, 0.4626], ["Si", 0.0, 0.6667, 0.4626], ["Si", 0.0, 0.1667, 0.4626], ["C", 0.1667, 0.6667, 0.4496], ["C", 0.3333, 0.0, 0.4496], ["C", 0.1667, 0.1667, 0.4496], ["C", 0.3333, 0.5, 0.4496], ["C", 0.5, 0.8333, 0.4496], ["C", 0.5, 0.3333, 0.4496], ["C", 0.6667, 0.6667, 0.4496], ["C", 0.8333, 0.0, 0.4496], ["C", 0.6667, 0.1667, 0.4496], ["C", 0.8333, 0.5, 0.4496], ["C", 0.0, 0.8333, 0.4496], ["C", 0.0, 0.3333, 0.4496], ["Si", 0.1667, 0.6667, 0.4106], ["Si", 0.3333, 0.0, 0.4106], ["Si", 0.1667, 0.1667, 0.4106], ["Si", 0.3333, 0.5, 0.4106], ["Si", 0.5, 0.8333, 0.4106], ["Si", 0.5, 0.3333, 0.4106], ["Si", 0.6667, 0.6667, 0.4106], ["Si", 0.8333, 0.0, 0.4106], ["Si", 0.6667, 0.1667, 0.4106], ["Si", 0.8333, 0.5, 0.4106], ["Si", 0.0, 0.8333, 0.4106], ["Si", 0.0, 0.3333, 0.4106], ["C", 1.0, 0.5, 0.3977], ["C", 0.1667, 0.8333, 0.3977], ["C", 0.0, 0.0, 0.3977], ["C", 0.1667, 0.3333, 0.3977], ["C", 0.3333, 0.6667, 0.3977], ["C", 0.3333, 0.1667, 0.3977], ["C", 0.5, 0.5, 0.3977], ["C", 0.6667, 0.8333, 0.3977], ["C", 0.5, 1.0, 0.3977], ["C", 0.6667, 0.3333, 0.3977], ["C", 0.8333, 0.6667, 0.3977], ["C", 0.8333, 0.1667, 0.3977], ["Si", 1.0, 0.5, 0.3585], ["Si", 0.1667, 0.8333, 0.3585], ["Si", 0.0, 0.0, 0.3585], ["Si", 0.1667, 0.3333, 0.3585], ["Si", 0.3333, 0.6667, 0.3585], ["Si", 0.3333, 0.1667, 0.3585], ["Si", 0.5, 0.5, 0.3585], ["Si", 0.6667, 0.8333, 0.3585], ["Si", 0.5, 1.0, 0.3585], ["Si", 0.6667, 0.3333, 0.3585], ["Si", 0.8333, 0.6667, 0.3585], ["Si", 0.8333, 0.1667, 0.3585], ["C", 0.1667, 0.6667, 0.3454], ["C", 0.3333, 0.0, 0.3454], ["C", 0.1667, 0.1667, 0.3454], ["C", 0.3333, 0.5, 0.3454], ["C", 0.5, 0.8333, 0.3454], ["C", 0.5, 0.3333, 0.3454], ["C", 0.6667, 0.6667, 0.3454], ["C", 0.8333, 0.0, 0.3454], ["C", 0.6667, 0.1667, 0.3454], ["C", 0.8333, 0.5, 0.3454], ["C", 0.0, 0.8333, 0.3454], ["C", 0.0, 0.3333, 0.3454], ["H", 0.1667, 0.6667, 0.3233], ["H", 0.3333, 0.0, 0.3233], ["H", 0.1667, 0.1667, 0.3233], ["H", 0.3333, 0.5, 0.3233], ["H", 0.5, 0.8333, 0.3233], ["H", 0.5, 0.3333, 0.3233], ["H", 0.6667, 0.6667, 0.3233], ["H", 0.8333, 0.0, 0.3233], ["H", 0.6667, 0.1667, 0.3233], ["H", 0.8333, 0.5, 0.3233], ["H", 0.0, 0.8333, 0.3233], ["H", 0.0, 0.3333, 0.3233], ["Si", 0.0003, 0.5002, 0.0011], ["Si", 0.1643, 0.8304, 0.9984], ["Si", 0.0021, 0.0001, 0.9963], ["Si", 0.1668, 0.3298, 0.0014], ["Si", 0.3325, 0.6676, 0.001], ["Si", 0.3341, 0.1669, 0.9999], ["Si", 0.5025, 0.5022, 0.9995], ["Si", 0.6682, 0.8356, 0.9988], ["Si", 0.5005, 0.9987, 0.0083], ["Si", 0.6648, 0.3321, 0.9992], ["Si", 0.8342, 0.6708, 0.9986], ["Si", 0.8369, 0.1666, 0.9979], ["C", 0.1668, 0.6674, 0.0133], ["C", 0.3322, 0.9983, 0.0127], ["C", 0.1671, 0.1635, 0.013], ["C", 0.3346, 0.5008, 0.0128], ["C", 0.5011, 0.8324, 0.0138], ["C", 0.5005, 0.3341, 0.0126], ["C", 0.6672, 0.6689, 0.0124], ["C", 0.8354, 0.0006, 0.0114], ["C", 0.6689, 0.1668, 0.0124], ["C", 0.8318, 0.5, 0.0124], ["C", 0.0016, 0.8349, 0.0118], ["C", 0.9999, 0.3325, 0.0131], ["Si", 0.1659, 0.6665, 0.0521], ["Si", 0.3319, 0.9994, 0.0527], ["Si", 0.1662, 0.1655, 0.0517], ["Si", 0.3334, 0.4998, 0.0519], ["Si", 0.5005, 0.8325, 0.0531], ["Si", 0.5001, 0.3344, 0.0517], ["Si", 0.6673, 0.6673, 0.0515], ["Si", 0.8347, 0.0001, 0.051], ["Si", 0.6681, 0.1673, 0.0526], ["Si", 0.8326, 0.5005, 0.0516], ["Si", 0.9999, 0.8335, 0.0511], ["Si", 0.9999, 0.3325, 0.0519], ["C", 0.1667, 0.5, 0.065], ["C", 0.3333, 0.8333, 0.065], ["C", 0.1667, 1.0, 0.065], ["C", 0.3333, 0.3333, 0.065], ["C", 0.5, 0.6667, 0.065], ["C", 0.5, 0.1667, 0.065], ["C", 0.6667, 0.5, 0.065], ["C", 0.8333, 0.8333, 0.065], ["C", 0.6667, 1.0, 0.065], ["C", 0.8333, 0.3333, 0.065], ["C", 0.0, 0.6667, 0.065], ["C", 0.0, 0.1667, 0.065], ["Si", 0.1667, 0.5, 0.1042], ["Si", 0.3333, 0.8333, 0.1042], ["Si", 0.1667, 1.0, 0.1042], ["Si", 0.3333, 0.3333, 0.1042], ["Si", 0.5, 0.6667, 0.1042], ["Si", 0.5, 0.1667, 0.1042], ["Si", 0.6667, 0.5, 0.1042], ["Si", 0.8333, 0.8333, 0.1042], ["Si", 0.6667, 1.0, 0.1042], ["Si", 0.8333, 0.3333, 0.1042], ["Si", 0.0, 0.6667, 0.1042], ["Si", 0.0, 0.1667, 0.1042], ["C", 0.1667, 0.6667, 0.1172], ["C", 0.3333, 0.0, 0.1172], ["C", 0.1667, 0.1667, 0.1172], ["C", 0.3333, 0.5, 0.1172], ["C", 0.5, 0.8333, 0.1172], ["C", 0.5, 0.3333, 0.1172], ["C", 0.6667, 0.6667, 0.1172], ["C", 0.8333, 0.0, 0.1172], ["C", 0.6667, 0.1667, 0.1172], ["C", 0.8333, 0.5, 0.1172], ["C", 0.0, 0.8333, 0.1172], ["C", 0.0, 0.3333, 0.1172], ["Si", 0.1667, 0.6667, 0.1562], ["Si", 0.3333, 0.0, 0.1562], ["Si", 0.1667, 0.1667, 0.1562], ["Si", 0.3333, 0.5, 0.1562], ["Si", 0.5, 0.8333, 0.1562], ["Si", 0.5, 0.3333, 0.1562], ["Si", 0.6667, 0.6667, 0.1562], ["Si", 0.8333, 0.0, 0.1562], ["Si", 0.6667, 0.1667, 0.1562], ["Si", 0.8333, 0.5, 0.1562], ["Si", 0.0, 0.8333, 0.1562], ["Si", 0.0, 0.3333, 0.1562], ["C", 1.0, 0.5, 0.1691], ["C", 0.1667, 0.8333, 0.1691], ["C", 0.0, 0.0, 0.1691], ["C", 0.1667, 0.3333, 0.1691], ["C", 0.3333, 0.6667, 0.1691], ["C", 0.3333, 0.1667, 0.1691], ["C", 0.5, 0.5, 0.1691], ["C", 0.6667, 0.8333, 0.1691], ["C", 0.5, 1.0, 0.1691], ["C", 0.6667, 0.3333, 0.1691], ["C", 0.8333, 0.6667, 0.1691], ["C", 0.8333, 0.1667, 0.1691], ["Si", 1.0, 0.5, 0.2083], ["Si", 0.1667, 0.8333, 0.2083], ["Si", 0.0, 0.0, 0.2083], ["Si", 0.1667, 0.3333, 0.2083], ["Si", 0.3333, 0.6667, 0.2083], ["Si", 0.3333, 0.1667, 0.2083], ["Si", 0.5, 0.5, 0.2083], ["Si", 0.6667, 0.8333, 0.2083], ["Si", 0.5, 1.0, 0.2083], ["Si", 0.6667, 0.3333, 0.2083], ["Si", 0.8333, 0.6667, 0.2083], ["Si", 0.8333, 0.1667, 0.2083], ["C", 0.1667, 0.6667, 0.2214], ["C", 0.3333, 0.0, 0.2214], ["C", 0.1667, 0.1667, 0.2214], ["C", 0.3333, 0.5, 0.2214], ["C", 0.5, 0.8333, 0.2214], ["C", 0.5, 0.3333, 0.2214], ["C", 0.6667, 0.6667, 0.2214], ["C", 0.8333, 0.0, 0.2214], ["C", 0.6667, 0.1667, 0.2214], ["C", 0.8333, 0.5, 0.2214], ["C", 0.0, 0.8333, 0.2214], ["C", 0.0, 0.3333, 0.2214], ["H", 0.1667, 0.6667, 0.2435], ["H", 0.3333, 0.0, 0.2435], ["H", 0.1667, 0.1667, 0.2435], ["H", 0.3333, 0.5, 0.2435], ["H", 0.5, 0.8333, 0.2435], ["H", 0.5, 0.3333, 0.2435], ["H", 0.6667, 0.6667, 0.2435], ["H", 0.8333, 0.0, 0.2435], ["H", 0.6667, 0.1667, 0.2435], ["H", 0.8333, 0.5, 0.2435], ["H", 0.0, 0.8333, 0.2435], ["H", 0.0, 0.3333, 0.2435], ["N", 0.3629, 0.8411, 0.8326], ["O", 0.2667, 0.4924, 0.9237], ["Lu", 0.5686, 0.4816, 0.7586], ["Lu", 0.0369, 0.4925, 0.6925], ["O", 0.8102, 0.8441, 0.735], ["Lu", 0.81, 0.5019, 0.942], ["O", 0.1651, 0.3186, 0.9679], ["O", 0.9973, 0.5156, 0.9156], ["N", 0.8932, 0.7761, 0.8238], ["O", 0.4794, 0.5627, 0.7293], ["O", 0.6033, 0.7733, 0.9038], ["Sr", 0.0092, 0.69, 0.6378], ["O", 0.1655, 0.4846, 0.7762], ["N", 0.6096, 0.292, 0.6062], ["Sr", 0.2927, 0.6695, 0.617], ["O", 0.0043, 0.5048, 0.9672], ["O", 0.8395, 0.1736, 0.6], ["O", 0.1684, 0.4697, 0.6596], ["O", 0.8591, 0.7884, 0.6573], ["O", 0.5317, 0.156, 0.6692], ["Sr", 0.0998, 0.662, 0.7554], ["Lu", 0.4915, 0.6663, 0.9388], ["O", 0.5188, 0.8913, 0.772], ["Lu", 0.2469, 0.4183, 0.742], ["Lu", 0.8375, 0.3453, 0.8871], ["Sr", 0.1261, 0.9545, 0.9211], ["N", 0.5579, 0.2882, 0.7365], ["O", 0.5235, 0.8528, 0.7038], ["Lu", 0.8581, 0.7739, 0.7785], ["O", 0.2375, 0.2387, 0.7166], ["Lu", 0.0259, 0.3483, 0.9404], ["O", 0.3398, 0.1616, 0.9663], ["O", 0.2347, 0.5943, 0.7177], ["O", 0.6609, 0.3188, 0.9656], ["O", 0.4932, 0.5304, 0.6007], ["Lu", 0.667, 0.025, 0.6237], ["Lu", 0.4339, 0.2413, 0.6996], ["Sr", 0.3947, 0.6612, 0.8048], ["O", 0.9391, 0.4341, 0.85], ["Sr", 0.1581, 0.2788, 0.8777], ["Sr", 0.7195, 0.662, 0.8754], ["O", 0.6192, 0.6781, 0.7797], ["Lu", 0.7661, 0.338, 0.7542], ["Lu", 0.8969, 0.9585, 0.8446], ["O", 0.8347, 0.6658, 0.6019], ["N", 0.5597, 0.4728, 0.6636], ["Lu", 0.9922, 0.3434, 0.6301], ["Sr", 0.003, 0.3116, 0.8133], ["Lu", 0.192, 0.6795, 0.9379], ["Sr", 0.4859, 0.0921, 0.9356], ["Sr", 0.711, 0.1141, 0.6956], ["Sr", 0.535, 0.9201, 0.8724], ["Sr", 0.3421, 0.0168, 0.6282], ["Lu", 0.3064, 0.829, 0.6989], ["Lu", 0.5923, 0.7944, 0.7428], ["O", 0.9328, 0.9217, 0.8878], ["Sr", 0.8209, 0.9796, 0.9276], ["N", 0.1575, 0.3457, 0.6031], ["Lu", 0.6624, 0.3503, 0.6475], ["O", 0.9016, 0.3339, 0.7217], ["O", 0.3507, 0.334, 0.7714], ["Sr", 0.9531, 0.007, 0.6287], ["O", 0.8415, 0.1772, 0.9643], ["O", 0.4106, 0.1164, 0.7985], ["O", 0.1696, 0.806, 0.6009], ["O", 0.2514, 0.4674, 0.8413], ["N", 0.4744, 0.9466, 0.6018], ["Sr", 0.1839, 0.9255, 0.8189], ["O", 0.8312, 0.6737, 0.9652], ["Lu", 0.5222, 0.2947, 0.8821], ["O", 0.112, 0.919, 0.7663], ["O", 0.7212, 0.9992, 0.8351], ["O", 0.7551, 0.25, 0.7937], ["N", 0.8178, 0.5566, 0.7658], ["O", 0.5007, 0.5031, 0.9651], ["O", 0.0513, 0.7008, 0.7044], ["O", 0.344, 0.6863, 0.9674], ["O", 0.845, 0.1329, 0.6546], ["O", 0.5637, 0.419, 0.8464], ["Sr", 0.34, 0.326, 0.6259], ["O", 0.0944, 0.1379, 0.8336], ["Lu", 0.5627, 0.0285, 0.8059], ["Sr", 0.0598, 0.9692, 0.7178], ["N", 0.7066, 0.4601, 0.903], ["O", 0.3112, 0.0169, 0.7154], ["O", 0.0052, 0.0024, 0.9629], ["O", 0.1742, 0.8308, 0.9648], ["Sr", 0.7849, 0.6405, 0.699], ["Lu", 0.6781, 0.6602, 0.6281], ["Lu", 0.331, 0.3239, 0.9417], ["O", 0.6481, 0.8344, 0.9655], ["O", 0.2762, 0.8003, 0.657], ["O", 0.3108, 0.8476, 0.9112], ["N", 0.1731, 0.0713, 0.5959], ["Lu", 0.341, 0.126, 0.7589], ["O", 0.9396, 0.2283, 0.9044], ["Sr", 0.784, 0.4849, 0.82], ["O", 0.8825, 0.4492, 0.6595], ["Sr", 0.3442, 0.3129, 0.8202], ["Sr", 0.409, 0.5919, 0.6833], ["Sr", 0.1873, 0.6291, 0.8634], ["N", 0.32, 0.2071, 0.9052], ["N", 0.6916, 0.8497, 0.6066], ["O", 0.6149, 0.1607, 0.8902], ["O", 0.0084, 0.5085, 0.602]]}, "definitions": "The barrier for holes is the channel's valence edge less the insulator's, and that for electrons is the insulator's conduction edge less the channel's. By our own rule, the glass's valence edge passes over one filled level for every 20 anions, which in oxides usually puts it 0.2 to 0.7 eV under the highest, and with nitrogen can put it further. Its conduction edge passes over up to as many empty levels that are spread over fewer than ten atoms.", "run_times": ["r²SCAN and HSE06 on the channel's crystal (8 atoms): 8 s on 16 vCPUs (Intel Xeon).", "melt, quench and vibrations of the glass with PET-MAD, 6 runs (98 atoms): 769 to 1,859 s each on 4 vCPUs (AMD EPYC, Intel Xeon).", "r²SCAN relaxation of the glass in the DFT code, 6 runs (98 atoms): 240 to 735 s each on 16 vCPUs (AMD EPYC).", "levels of the glass in the DFT code, once with HSE06 and twice with dielectric-dependent PBE0, 6 runs (98 atoms): 498 to 1,019 s each on 16 vCPUs (AMD EPYC, Intel Xeon).", "melt and quench of the insulator on the channel with PET-MAD, 10 runs (273 atoms): 699 to 1,386 s each on 16 vCPUs (AMD EPYC, Intel Xeon).", "r²SCAN relaxation of the stack in the DFT code, 10 runs (369 atoms): 348 to 1,067 s each on 16 vCPUs (AMD EPYC, Intel Xeon)."]}